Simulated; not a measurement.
{"formula": "V2MoRh", "space_group": "P4/mmm", "property": "relaxed structure and formation energy", "method": {"name": "r²SCAN", "program": "dft", "known_error": "On magnetic metals in our tests, it missed measured formation enthalpies by 0.08 eV per atom and volumes by 2% on average. Its competing phases and elements may have used any of our builds. Put on one zero, their energies agreed within 0.13 meV per atom in nine of ten, but about one magnetic run in fifty ended in another state."}, "notes": ["A learned potential took the relaxation's first steps, and DFT finished it. No distortion of lower symmetry was looked for, except any that an order of spins or orbitals brings, so the crystal may be unstable against one.", "The hull is built from a list of measured and predicted phases of these elements, in the same method. Most of those were relaxed by a learned potential and then loosely by DFT, which in a few left the potential's cell as it was.", "In our tests the cohesive energies of 22 transition metals missed by 0.4 eV per atom on average, and a compound carries its elements' errors in proportion.", "The states at the Fermi level are averaged over about 0.1 eV.", "The formation energy is relative to bcc V, bcc Mo and fcc Rh.", "Our list of phases has no other structure of this formula, so none was compared."], "caution": "Some of these results are doubtful; see the notes after them.", "structure": {"cell": {"a": 4.287, "c": 3.03}, "sites": [["V", "2e", 0, 0.5, 0.5], ["Mo", "1a", 0, 0, 0], ["Rh", "1c", 0.5, 0.5, 0]], "relaxed_in": "r²SCAN", "before_relaxation": {"source": "a calculated one from the Alexandria database", "space_group": "P4/mmm", "cell": {"a": 4.277, "c": 3.096}, "sites": [["V", "2e", 0, 0.5, 0.5], ["Mo", "1a", 0, 0, 0], ["Rh", "1c", 0.5, 0.5, 0]]}}, "values": {"formation_energy_eV_per_atom": -0.259, "energy_above_hull_meV_per_atom": 47, "cohesive_energy_eV_per_atom": 5.36, "band_gap_eV": 0.0, "states_at_fermi_level_per_eV_per_atom": 1.03, "unenhanced_sommerfeld_coefficient_mJ_per_K2_per_mol_of_atoms": 2.42, "density_g_per_cm3": 8.97, "volume_Å3_per_atom": 13.93, "magnetic_order": "ferrimagnetic", "kind_of_order_is_decided_in_this_method": true, "net_moment_μB_per_formula_unit": 0.99, "dimensions_of_bonding": 3, "is_polar": false, "nearest_neighbours_Å": {"V–Mo": 2.63, "V–Rh": 2.63}, "neighbours": {"V": "4 Mo at 2.63 Å, 4 Rh at 2.63 Å and 6 V at 3.03 Å", "Mo": "8 V at 2.63 Å, 2 Mo at 3.03 Å and 4 Rh at 3.03 Å", "Rh": "8 V at 2.63 Å, 2 Rh at 3.03 Å and 4 Mo at 3.03 Å"}, "lowest_mixture_of_other_formulas": [{"formula": "V6Mo5Rh", "space_group": "Immm", "share_of_atoms": 0.6, "formation_energy_eV_per_atom": -0.216, "structure_is_from": "Alexandria"}, {"formula": "VRh", "space_group": "Cmmm", "share_of_atoms": 0.4, "formation_energy_eV_per_atom": -0.442, "structure_is_from": "the Materials Project"}], "energy_above_that_mixture_meV_per_atom": 47}, "notes_on_the_results": {"notes": ["DFT often gives a metal weak moments that the real one lacks, so this one's may not be real."]}, "run_times": {"relaxation_and_ground_state": ["The learned potential PET-OMat, first guess at the structure, which DFT may not use (4 atoms): 11 s on 4 vCPUs (AMD EPYC).", "r²SCAN single point, 15 runs: from 5 s (4 atoms, 160 k-points, spin-polarised) to 29 s (8 atoms, 400 k-points, spin-polarised, light settings) on 4 vCPUs, summing to 3.5 min.", "r²SCAN single point (8 atoms, 8×8×8 k-mesh, spin-polarised, light settings): 12 s on 16 vCPUs (Intel Xeon).", "r²SCAN relaxation, 2 runs (4 atoms, 648 k-points, 6 steps): 11 s and 23 s (spin-polarised) on 4 vCPUs (Intel Xeon).", "r²SCAN relaxation, 2 runs (4 atoms, 3,630 k-points): 17 s (4 steps) and 22 s (spin-polarised, 5 steps) on 16 vCPUs (Intel Xeon).", "r²SCAN single point with band energies (4 atoms, 3,630 k-points, bands at 354 k-points, spin-polarised): 13 s on 16 vCPUs (Intel Xeon).", "Together these used 34 vCPU-minutes."]}}